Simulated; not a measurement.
{"film": "amorphous In–Ga oxide (In:Ga = 1:5)", "defect": "an oxygen vacancy", "method": "Plane-wave PAW DFT in VASP 6.6.1, with the potentials In_d, Ga_d_GW, Zn, O and H, at 450 eV, in a periodic amorphous cell of about 72 metal atoms, made self-consistent at the one k-point (¼, ¼, ¼). Each run begins with a rough one in PBEsol, which in a charged cell gives a BRMIX warning, as it starts from neutral atoms. Every run is a single point at a structure that r²SCAN relaxed in our DFT code, in a cell that a learned potential had quenched. A defect's structure is a minimum from a search about one site. It needn't be the lowest there, nor its charge the stable one. The cell has one defect for about 100 O, and a uniform background cancels any charge. Its O are matched to the perfect film's by the least movement, which also names any vacant site, and a distance from the defect is from the nearest of that site and its H. r²SCAN and LAK are meta-GGAs, and HSE06 is a screened hybrid. A shift is a core electron's binding energy, as XPS sees it, less its element's mean in the perfect cell. An initial-state shift has no hole, and is that of the depth of r²SCAN's 1s level, for the metals too. A shift with the hole comes from the cost in total energy of taking an electron from one atom's O 1s, In 3d, Ga 2p or Zn 2p shell and out of the cell, while the valence electrons relax, without spin, and the atoms and the other core electrons are held. That cost less the 1s level's depth is set against its mean over eight O, or two atoms of that metal, drawn at random from the perfect cell, and the difference is added to the initial-state shift. A defect's cell is aligned with the perfect one on the levels of the half of the atoms that lie furthest from the defect. The atoms described are any hydroxyl's O, the nearest metal to any H on metal and, where electrons are trapped, the nearby metal or pair of metals whose spheres gain most s electrons in r²SCAN. Beside an H, those must also match the metals that hold the electrons in our DFT code. If that leaves no O or no metal, the most changed one is added, which is that within 4 Å whose 1s level the defect moves most, up or down. In, Ga and Zn count as bonded to O within 2.65, 2.35 and 2.5 Å, and to H within 2.45, 2.2 and 2.25, and H to O within 1.3.", "film's_making": "The film is modelled by 8 cubic, periodic and stoichiometric cells of 180 atoms, with no surface and no hydrogen of their own. A learned potential cooled each from a melt, at 10 K/ps from 1,900 to 700 K, at no pressure. r²SCAN relaxed the cells to zero pressure, though a cube keeps a shear stress of about 1 GPa, and aged them: it put a vacancy (neutral, and +2) or a proton at each O, or a hydride beside each metal atom, relaxed, undid that and relaxed again, and kept any form that was over 0.04 eV lower with no O–O or metal–metal bond. A wider search can still find lower ones. A sputtered or ALD film isn't made so, and its structure may differ.", "known_errors": "An initial-state shift can have the wrong sign beside a defect: in our first 450 or so defects, r²SCAN's hole added 0.4 to 1.0 eV at a hydroxyl, and took 0.3 to 1.0 eV from a metal with trapped electrons, 0.2 ± 0.1 from a hydride's metal and 0.1 ± 0.2 from an O beside a vacancy. Beside a charged defect that was alone, with no free carriers, the shifts would be roughly 0.2 eV higher for each positive charge and lower for each negative one, which can be 100% of them, and that isn't added. The few drawn atoms leave the zero of the shifts with a hole unsure by about 0.04 eV, or 8% of a shift of 0.5 eV. In five defects' cells, a cutoff of 600 eV or four k-points moved r²SCAN's shifts by at most 0.01 eV, or 2% of their mean size. Between gases, such shifts were within about 5% of those of PySCF with all electrons, though each metal had only two or three gases. No larger cell was tried, and no second code has repeated a film.", "lab_check": "Against hydroxyls' measured O 1s shifts in eight crystalline hydroxides and oxyhydroxides, r²SCAN's were 14% (0.16 eV) off on average, mostly too small, which passes our bar of 25%. LAK's and HSE06's were 12% off. In amorphous InGaZnO₄, ZnGa₂O₄ and ZnAl₂O₄, seven separations of O 1s from a metal's line, less the same in that metal's own oxide, were 92% (0.23 eV) off in r²SCAN, which misses that bar, though the sources themselves scatter by 0.1 to 0.3 eV. The shifts of metal–metal bonds in GaSe and InSe had the right sign and were 33% too small, but are too few for a test. No shift at a vacancy or a hydride was checked.", "series": "XPS shifts: oxygen vacancies in amorphous In–Ga oxide (In:Ga = 1:5)", "cell": {"name": "cell 7, site 94", "atoms_with_no_defect": "In12 Ga60 O108", "side_Å": 12.94, "film's_density_g/cm³": 5.5}, "charge": "0", "metals_about_the_vacant_site_in_the_perfect_film": "Ga3", "atoms_within_4_Å_of_the_defect_or_described_below,_by_their_numbers_in_this_cell,_xyz_in_Å": "the vacant site: 0.00 0.00 0.00; Ga 37: -0.93 -1.02 -0.60; Ga 70: -0.75 1.69 0.65; Ga 16: 1.95 0.44 0.74; O 156: 0.89 1.58 1.73; O 158: 2.41 0.58 -1.06; O 163: 0.20 2.65 -0.71; O 133: 0.05 -2.63 -0.82; O 73: -1.85 0.72 2.00; O 94: -2.40 1.64 -0.39; O 129: 2.29 -1.01 1.89; O 177: -0.13 -0.93 -2.99; O 84: -2.05 -2.29 0.85; O 89: -2.85 -1.21 -1.34; In 11: 2.09 -0.87 -2.66; Ga 12: 1.65 -3.28 -0.04; O 87: 2.73 -2.19 -1.13; Ga 40: -0.48 0.76 -3.64; In 9: 1.77 2.68 -2.04; O 97: 0.82 -3.33 1.77; O 102: -1.21 3.38 1.54; Ga 47: -0.96 -3.23 2.08", "atoms": [{"line": "O 1s of atom 156", "is": "the most changed O within 4 Å", "neighbours_(and_how_many_O_each_metal_has)": "Ga at 1.85 Å (4 O), Ga at 1.85 Å (4 O), Ga at 1.97 Å (5 O)", "from_the_defect_Å": 2.5, "in_the_perfect_film": "Ga at 1.82 Å (4 O), Ga at 1.89 Å (5 O), Ga at 1.97 Å (6 O)", "moved_from_there_Å": 0.12, "initial-state_shift_in_r²SCAN_eV": 0.44, "of_which_the_change_from_the_perfect_film_eV": 0.56, "shift_with_the_hole_eV": {"r²SCAN": 0.38, "LAK": 0.37, "HSE06": 0.39}}, {"line": "Ga 2p of atom 37", "is": "a metal with a share of the trapped electrons", "neighbours": "O at 1.90, 2.07 and 2.23 Å; nearest metal Ga at 2.99 Å", "from_the_defect_Å": 1.5, "in_the_perfect_film": "O at 1.82, 1.83, 1.90, 2.15 and 2.26 Å; nearest metal Ga at 2.90 Å", "moved_from_there_Å": 0.38, "s_electrons_gained_in_r²SCAN": 0.22, "initial-state_shift_in_r²SCAN_eV": -0.06, "of_which_the_change_from_the_perfect_film_eV": -0.36, "shift_with_the_hole_eV": {"r²SCAN": -0.68, "LAK": -0.66, "HSE06": -0.76}}], "other_atoms_within_4_Å": {"columns": "the atom (and its neighbours), its distance from the defect in Å, its initial-state shift in r²SCAN, and the change in that from the perfect film, in eV", "rows": ["Ga 70 (5 O, was 6 O) 1.96 -0.19 0.48", "Ga 16 (4 O, was 5 O) 2.13 0.46 0.41", "O 158 (In2Ga2) 2.70 0.05 0.14", "O 163 (In2Ga) 2.75 -0.67 0.24", "O 133 (Ga3) 2.76 -0.71 -0.15", "O 73 (InGa3) 2.82 0.34 0.07", "O 94 (Ga3) 2.93 0.15 0.07", "O 129 (Ga3) 3.13 0.27 0.22", "O 177 (InGa2, was InGa3) 3.13 0.64 -0.46", "O 84 (InGa3) 3.19 0.47 -0.06", "O 89 (Ga3) 3.37 -0.24 -0.39", "In 11 (6 O) 3.49 0.15 -0.10", "Ga 12 (5 O) 3.67 -0.36 -0.04", "O 87 (InGa2) 3.68 -0.09 -0.04", "Ga 40 (4 O) 3.75 0.73 -0.12", "In 9 (6 O) 3.80 0.07 0.01", "O 97 (Ga3) 3.85 0.44 -0.01", "O 102 (In2Ga) 3.91 -0.53 0.12", "Ga 47 (4 O) 3.96 0.24 -0.05"]}, "initial-state_shifts_in_r²SCAN_of_the_cell's_107_O": {"mean_change_from_the_perfect_film_of_the_13_within_4_Å_eV": 0.02, "greatest_eV": {"here": 0.83, "at_the_same_sites_in_the_perfect_film": 1.1}, "number_over_+0.8_eV": {"here": 2, "at_the_same_sites_in_the_perfect_film": 4}}, "mean_seconds_for_one_hole_on_16_vCPUs,_with_the_last_two_starting_from_r²SCAN's_orbitals": {"the start in PBEsol": 247, "r²SCAN": 367, "LAK": 424, "HSE06": 2588}, "run_times": ["r²SCAN ground state, with core levels and field gradients, in VASP, 2 runs (179 to 180 atoms): 568 to 697 s each on 16 vCPUs (Intel Xeon).", "single points with a core hole in r²SCAN, then LAK, then HSE06, in VASP, 2 runs (179 atoms): 3,326 to 3,929 s each on 16 vCPUs (AMD EPYC, Intel Xeon).", "LAK ground state, with core levels and field gradients, in VASP (179 atoms): 922 s on 16 vCPUs (AMD EPYC).", "HSE06 ground state, with core levels and field gradients, in VASP (179 atoms): 5,195 s on 16 vCPUs (AMD EPYC)."]}